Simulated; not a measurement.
{"formula": "Tb3FeGaS7", "space_group": "P6_3", "property": "band gap", "method": {"name": "HSE06, without phonons or spin–orbit coupling", "program": "our DFT code", "known_error": "In our tests on 44 magnetic insulators of 3d metals, HSE06 missed the measured gap, mostly an edge of absorption, by 0.7 eV on average, and was usually too wide."}, "notes": ["HSE06's band edges were sought on its k-mesh, at points where the ground state's bands lie at or near their edges, and where its own levels pointed to a narrower gap. So a place that symmetry doesn't fix is usually taken from those bands, and is only rough.", "Real 4f levels can lie within the gap, and absorb light below it.", "HSE06 can open a false gap in a magnetic chalcogenide, pnictide or intermetallic compound of V, Cr, Fe, Co or Ni that is really a metal, or make a real gap far too wide: in one of our tests three times the measured one.", "Coordinates of k are in the reciprocal axes of the conventional cell.", "The remaining notes are on the crystal's structure and ground state.", "Tb is calculated as trivalent, with its 4f electrons held in the core, so their moment and levels are left out. Its PAW file is pslibrary's, regenerated with an added f projector that was set by agreement with VASP.", "r²SCAN can choose the wrong magnetic order, or give one to a crystal that really has none."], "caution": "The crystal's structure or ground state is in some doubt; see the notes after the results.", "values": {"band_gap_eV": 2.49, "gap_type": "indirect", "valence_top_at": "M", "conduction_bottom_at": "near k = (0.4, 0.2, 0.5)", "least_direct_gap_eV": 2.79, "least_direct_gap_at": "A"}, "structure": {"cell": {"a": 9.642, "c": 6.147}, "sites": [["Tb", "6c", 0.1547, 0.3772, 0], ["Fe", "2a", 0, 0, 0.3263], ["Ga", "2b", "1/3", "2/3", 0.4248], ["S", "2b", "1/3", "2/3", 0.7899], ["S", "6c", 0.0891, 0.5685, 0.2682], ["S", "6c", 0.1022, 0.2375, 0.5858]], "relaxed_in": "r²SCAN", "starting_structure": "a measured one from the Crystallography Open Database"}, "ground_state": {"method": "r²SCAN", "program": "our DFT code", "energy_above_hull_meV_per_atom": 12, "band_gap_eV": 0.71, "magnetic_order_without_4f_moments": "antiferromagnetic", "kind_of_order_is_decided_in_this_method": false}, "notes_on_the_results": {"notes": ["The remaining notes are on the crystal's structure and ground state.", "The magnetic order is undecided, since the states that were compared may fill their orbitals differently.", "A distortion to a lower symmetry strains the crystal by up to 0.5% and shifts atoms by up to 0.04 Å, which is averaged out in the structure that is given."]}, "run_times": {"this_property": ["Our DFT code, HSE06 single point with band energies (24 atoms, 20 k-points, bands at 6 k-points, spin-polarised): 41 min on 16 vCPUs (AMD EPYC)."]}}